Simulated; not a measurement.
{"formula": "HgAl2Se4", "space_group": "Fd-3m", "property": "refractive index and optical absorption", "method": {"name": "r²SCAN by independent particles, moved to HSE06's gap, without excitons, local fields, phonons or spin–orbit coupling", "program": "dft", "known_error": "In our tests on 54 crystals with direct gaps over 1.2 eV, it missed the refractive index measured below the gap by 3% on average, while Abbe numbers were about a quarter too high, and absorption near the edge was often only half the measured."}, "notes": ["The onsets share the error of HSE06's gap. In our tests on 150 semiconductors to which it gave 1 to 4 eV, HSE06 missed the measured gap by 0.3 eV on average, and was up to about 1 eV too narrow in ionic ones.", "The remaining notes are on the crystal's structure and ground state.", "A real form can lie above another if it is made at high pressure or temperature. DFT can also misrank two forms, as r²SCAN puts rutile above anatase, and hcp Co above bcc.", "With spin–orbit coupling a gap in r²SCAN is usually too narrow, so it needn't be nearer the real one than the gap without."], "caution": "Some of these results are doubtful; see the notes after them.", "values": {"refractive_index_at_long_wavelengths": 2.85, "electronic_permittivity": 8.11, "refractive_index_at_589_nm": 3.13, "abbe_number": null, "onset_of_direct_absorption_at_1_per_μm_eV": 1.43, "onset_above_band_gap_eV": 0.06, "onset_of_direct_absorption_at_10_per_μm_eV": 2.5, "direct_absorption_at_589_nm_per_μm": 5.3, "efficiency_of_an_ideal_solar_cell_0.5_μm_thick_by_direct_absorption_percent": 30.7}, "structure": {"origin_choice": 2, "cell": {"a": 10.89}, "sites": [["Hg", "8a", 0.125, 0.125, 0.125], ["Al", "16d", 0.5, 0.5, 0.5], ["Se", "32e", 0.2642, 0.2642, 0.2642]], "relaxed_in": "r²SCAN", "starting_structure": "a calculated one from the Materials Project"}, "ground_state": {"method": "r²SCAN", "program": "dft", "energy_above_hull_meV_per_atom": 55, "magnetic_order": "none"}, "notes_on_the_results": {"notes": ["Every transition is moved up by 0.45 eV, which makes the least direct gap 1.40 eV, as in HSE06. The band gap in HSE06 is 1.37 eV, and without phonons nothing is absorbed between the two.", "The transition across r²SCAN's least direct gap, at Γ, is allowed: its Kane energy 2|p|²/m is 12.90 eV, as a mean over polarisations. That is summed over the 3 transitions within about 0.03 eV of the lowest.", "Up to 8 eV, the mean ε₂, smoothed by 0.1 eV, has peaks of 7.4 at 3.7 eV and 14 at 6.5 eV.", "Light of 589 nm lies above the direct gap, so the index there is the real part of a complex one, which we haven't tested and which can change fast with the wavelength. The index rises by 0.1602 from 656 to 486 nm, for an Abbe number of 13.3, which doesn't count, since the crystal absorbs at or near those wavelengths.", "Sunlight (AM1.5G) offers 33.9 mA/cm² above the band gap of 1.37 eV, of which a film 500 nm thick on a mirror, with no reflection at its front, absorbs 31.0. With only the radiative loss of a perfect absorber with that gap, a film's efficiency would be 30.7%.", "Spin–orbit coupling, which is left out, narrows the least direct gap by 0.14 eV, and may move the onsets by as much.", "The remaining notes are on the crystal's structure and ground state.", "The crystal lies 55 meV per atom above another structure of this formula, a measured one (COD 1537368) in space group I-4.", "Without spin–orbit coupling, a narrow gap in r²SCAN of a compound of Sb, Te, Hg or Tl can be too wide as well as too narrow."]}, "run_times": {"this_property": ["HSE06 single point with band energies (14 atoms, 4×4×4 k-mesh, bands at 1 k-point): 28 s on 16 vCPUs (Intel Xeon 6975P-C).", "r²SCAN single point with independent-particle optics (14 atoms, 5×5×5 k-mesh, 151 bands, k·p interpolation between the k-points): 46 s on 4 vCPUs (AMD EPYC).", "r²SCAN single point with independent-particle optics (14 atoms, 5×5×5 k-mesh, 1 k-point for the optics, 21 empty bands): 12 s on 4 vCPUs (AMD EPYC).", "Together these used 11 vCPU-minutes."]}}